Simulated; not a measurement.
{"formula": "Rh3Zn2Si", "space_group": "Cmmm", "property": "Bader charges", "method": {"name": "r²SCAN, with Bader's analysis of the density", "program": "our DFT code", "known_error": "In our tests on over 100 crystals, our DFT code's and VASP's mean charges of an element differed by 0.01 e in the median, and by about 0.3 e at most, in perchlorates, where our DFT code's match a calculation with all the electrons."}, "notes": ["Sites are numbered by element in the order of the structure's list, and are given only where an element's atoms differ by 0.05 e or more.", "A Bader charge is not an oxidation state: in a salt it's usually smaller, and in an alloy it also counts how the atoms share the space.", "Our own script averages the atoms' charges, and gives any maximum of the density on a bond between two like atoms of a non-metal or metalloid to those atoms.", "Electrons between the atoms, as in an electride, count as an atom's unless the density has a maximum there."], "structure": {"cell": {"a": 4.163, "b": 12.488, "c": 5.984}, "sites": [["Rh", "4k", 0, 0, 0.259], ["Rh", "8n", 0, 0.3284, 0.2668], ["Zn", "2b", 0.5, 0, 0], ["Zn", "2c", 0.5, 0, 0.5], ["Zn", "4i", 0, 0.1662, 0], ["Si", "4j", 0, 0.1614, 0.5]], "relaxed_in": "r²SCAN", "starting_structure": "a calculated one from the Alexandria database"}, "values": {"mean_charges_e": {"Rh": -0.64, "Zn": 0.5, "Si": 0.92}, "charges_of_unlike_sites_e": {"Zn1": 0.45, "Zn2": 0.57, "Zn3": 0.48}, "mean_basin_volumes_Å3": {"Rh": 15.8, "Zn": 10.3, "Si": 9.7}}, "ground_state": {"method": "r²SCAN", "program": "our DFT code", "energy_above_hull_meV_per_atom": 0, "magnetic_order": "none"}, "run_times": {"this_property": ["Our DFT code, r²SCAN single point with Bader charges (12 atoms, 560 k-points): 46 s on 4 vCPUs (AMD EPYC)."]}}